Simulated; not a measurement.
{"formula": "Sc3Ir4Al", "space_group": "Pmmm", "property": "electric field gradients and quadrupole couplings", "method": {"name": "r²SCAN", "program": "dft", "known_error": "These runs use's own PAW data, which differ from the ground state's."}, "notes": ["The gradients are for atoms at rest. Vzz is the tensor's principal value of largest size. A coupling is the size of eQVzz/h, for the isotope's tabulated quadrupole moment Q (Stone, IAEA, INDC(NDS)-0833, 2021). A site's number counts its element's sites in the structure's order.", "Spin–orbit coupling is left out, which can move the gradients at and beside Ir. In our tests it moved some heavy elements' by next to nothing, and Bi's in Bi₂Se₃ by over half."], "caution": "Some of these results are doubtful; see the notes after them.", "values": {"sites": {"Sc1": {"Vzz_1e21_V_per_m2": 0.36, "asymmetry": 0.08, "isotope": "45Sc", "quadrupole_coupling_size_MHz": 1.9, "highest_NQR_line_MHz": 0.407}, "Sc2": {"Vzz_1e21_V_per_m2": 0.23, "asymmetry": 0.47, "isotope": "45Sc", "quadrupole_coupling_size_MHz": 1.24, "highest_NQR_line_MHz": 0.26}, "Ir1": {"Vzz_1e21_V_per_m2": 1.68, "asymmetry": 0.23, "Vzz_axis": "along b", "isotope": "191Ir", "quadrupole_coupling_size_MHz": 33.1, "highest_NQR_line_MHz": 16.7}, "Ir2": {"Vzz_1e21_V_per_m2": -11.5, "asymmetry": 0.39, "Vzz_axis": "along b", "isotope": "191Ir", "quadrupole_coupling_size_MHz": 227, "highest_NQR_line_MHz": 116}, "Ir3": {"Vzz_1e21_V_per_m2": -6.27, "asymmetry": 0.06, "Vzz_axis": "along c", "isotope": "191Ir", "quadrupole_coupling_size_MHz": 124, "highest_NQR_line_MHz": 61.9}, "Al": {"Vzz_1e21_V_per_m2": -0.91, "asymmetry": 0.85, "isotope": "27Al", "quadrupole_coupling_size_MHz": 3.24, "highest_NQR_line_MHz": 0.878}}}, "structure": {"cell": {"a": 3.178, "b": 4.454, "c": 8.899}, "sites": [["Sc", "1a", 0, 0, 0], ["Sc", "2r", 0, 0.5, 0.2562], ["Ir", "1f", 0.5, 0.5, 0], ["Ir", "1h", 0.5, 0.5, 0.5], ["Ir", "2s", 0.5, 0, 0.2611], ["Al", "1c", 0, 0, 0.5]], "relaxed_in": "r²SCAN", "starting_structure": "a calculated one from the Alexandria database"}, "ground_state": {"method": "r²SCAN", "program": "dft", "energy_above_hull_meV_per_atom": 26, "magnetic_order": "none"}, "notes_on_the_results": {"notes": ["At Ir1, a coarser mesh of k-points changes the gradient by 13%.", "By Löwdin's projections in the DFT code, Ir1's d orbitals hold 8.10 electrons, and dxy + dx²−y² − (dxz + dyz)/2 − dz² is 0.00, with z along the axis of Vzz; Ir2's d orbitals hold 8.14 electrons, and dxy + dx²−y² − (dxz + dyz)/2 − dz² is +0.02, with z along the axis of Vzz; Ir3's d orbitals hold 8.12 electrons, and dxy + dx²−y² − (dxz + dyz)/2 − dz² is 0.00, with z along the axis of Vzz. These counts move charge from anions to cations, so they compare only between sites with like neighbours, and to about 0.03 electron. A positive imbalance makes Vzz more positive, but uneven p orbitals, which aren't counted, often outweigh it.", "The gradient at Ir1, Ir2 and Ir3 is less sure than the known error says.", "At Sc1, Sc2 and Al, a coarser mesh of k-points may change the gradient by up to a quarter, or by 0.04 × 10²¹ V/m² where it is small.", "Where the asymmetry is near 1, Vzz's sign and axis say little."]}, "run_times": {"this_property": ["r²SCAN single point with electric field gradients (8 atoms, 3,136 k-points): 58 s on 4 vCPUs (Intel Xeon).", "r²SCAN single point with electric field gradients on a coarser k-mesh as a check (8 atoms, 1,400 k-points): 2.0 min on 4 vCPUs (Intel Xeon).", "r²SCAN single point (8 atoms, 704 k-points): 31 s on 4 vCPUs (AMD EPYC).", "Together these used 14 vCPU-minutes."]}}